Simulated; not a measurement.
{"formula": "SrS3", "space_group": "Aea2", "property": "surface energy and band edges", "of": {"face": "(1 0 0)", "termination": "S, with SrS at 0.95 Å beneath it as cut"}, "method": {"name": "r²SCAN+rVV10 on a slab, with HSE06 for the band edges that are marked so", "program": "dft", "known_error": "In our tests on ten faces, ionisation energies were on average 0.4 eV off in HSE06 and 0.8 in r²SCAN, and up to 1.1 and 1.7 too low (MgO), and seven faces' affinities 0.3 and 0.4 eV off on average, and up to 0.9 and 1.2; the surface energy is untested."}, "notes": ["The cut breaks 13.9 Sr–S (2.98 to 3.42 Å) bonds per nm², for the two new faces together.", "The slab is bare and stoichiometric. A learned potential (PET-OMat) chose its cut and starting positions, from which r²SCAN+rVV10 relaxed it, with its middle held. A reconstruction may have been missed.", "The remaining notes are on the crystal's structure and ground state.", "A real form can lie above another if it is made at high pressure or temperature. DFT can also misrank two forms, as r²SCAN puts rutile above anatase, and hcp Co above bcc.", "The gap in r²SCAN+rVV10 is typically 20 to 30% too narrow, by our tests."], "structure": {"cell": {"a": 6.825, "b": 8.121, "c": 7.088}, "sites": [["Sr", "4a", 0, 0, 0], ["S", "4a", 0, 0, 0.4635], ["S", "8b", 0.1394, 0.1673, 0.6405]], "relaxed_in": "r²SCAN+rVV10", "starting_structure": "a calculated one from the Materials Project", "slab": {"atoms": 24, "thickness_A": 20.5, "surface_cell": {"a": 5.39, "b": 5.39, "gamma": 97.8}}}, "values": {"surface_energy_J_per_m2": 0.45, "ionisation_energy_eV": 4.49, "electron_affinity_eV": 3.24, "ionisation_energy_hse06_eV": 4.9, "electron_affinity_hse06_eV": 2.88, "gap_at_face_eV": 1.25, "tensile_surface_stress_averaged_over_directions_N_per_m": 0.4, "outer_atoms_move_out_from_slab_middle_A": {"S": -0.03}}, "ground_state": {"method": "r²SCAN+rVV10", "program": "dft", "energy_above_hull_meV_per_atom": 22, "magnetic_order": "none"}, "notes_on_the_results": {"notes": ["The remaining notes are on the crystal's structure and ground state.", "Another structure of this formula, one built by analogy with a form of BaS₃, in space group P-42_1m, lies 10 meV per atom below the crystal."]}, "run_times": {"this_property": ["The learned potential PET-OMat, first guess at the structure, which DFT may not use (8 atoms): 5 s on 4 vCPUs (AMD EPYC).", "The learned potential PET-OMat, screening and relaxations of candidate slabs, 3 runs (at most 128 atoms): from 45 s (1 face) to 3.9 min (12 faces) on 16 vCPUs (AMD EPYC), summing to 6.7 min.", "r²SCAN+rVV10 relaxation in a fixed cell, 7 runs (cell with vacuum): from 8 s (16 atoms, 9 k-points, 6 steps) to 2.2 min (24 atoms, 42 k-points, 16 steps) on 16 vCPUs (AMD EPYC), summing to 5.4 min.", "r²SCAN+rVV10 single point, 7 runs: from 7 s (8 atoms, 54 k-points) to 27 s (24 atoms, 9 k-points, cell with vacuum) on 4 vCPUs (AMD EPYC), summing to 1.9 min.", "r²SCAN+rVV10 single point, 10 runs: from 10 s (24 atoms, 12 k-points, cell with vacuum) to 1.8 min (32 atoms, 88 k-points, cell with vacuum) on 16 vCPUs (AMD EPYC), summing to 7.1 min.", "r²SCAN+rVV10 single point with band energies, 2 runs (cell with vacuum): 26 s (24 atoms, 16 k-points, bands at 38 k-points) and 51 s (40 atoms, 9 k-points, bands at 16 k-points) on 16 vCPUs (AMD EPYC).", "r²SCAN+rVV10 single point with band energies, 2 runs (8 atoms, bands at 1 k-point): 6 s (45 k-points) and 9 s (108 k-points) on 4 vCPUs (AMD EPYC).", "HSE06 single point with band energies (8 atoms, 108 k-points, bands at 2 k-points): 21 s on 16 vCPUs (Intel Xeon).", "HSE06 single point, 3 runs (cell with vacuum): from 20 s (24 atoms, 4 k-points) to 79 s (24 atoms, 12 k-points) on 16 vCPUs (AMD EPYC), summing to 2.0 min.", "Together these used 6.2 vCPU-hours.", "These runs were for 4 cuts of its faces together."]}}